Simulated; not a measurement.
{"formula": "BaMnRhAs2", "space_group": "I-4m2", "property": "magnetic ground state among collinear orders", "method": {"name": "r²SCAN", "program": "dft", "known_error": "On metals of V to Ni other than oxides and halides in our tests, it told rightly whether a magnet has a net moment or is an antiferromagnet in 82 of 96, made strong magnets' net moments 14% too large on average, and gave moments to 13 of 22 that have no magnetic order. Its competing phases and elements may have used any of our builds. Put on one zero, their energies agreed within 0.13 meV per atom in nine of ten, but about one magnetic run in fifty ended in another state."}, "notes": ["The moments are spins alone, and a site's is that within a sphere whose radius is about 0.4 of its atom's shortest bond.", "Plain r²SCAN's moments in the antiferromagnetic metals that we tested were about right where the measured ones are large, but 1 to 2 μB too high where those are about 2 μB or less. Plain r²SCAN also gives moments, small or large, to many metals that have no magnetic order."], "caution": "Some of these results are doubtful; see the notes after them.", "values": {"magnetic_order": "antiferromagnetic", "kind_of_order_is_decided_in_this_method": true, "net_moment_μB_per_formula_unit": 0.0, "site_moments_μB": {"Mn": [3.56, -3.56], "As": [0.09, -0.09, 0.0]}, "list_of_orders": [{"order": "the ground state's order (spins opposed in half of the Mn–Mn pairs at 4.08 Å and half at 7.17 Å)", "energy_meV_per_magnetic_atom": -77}, {"order": "spins opposed in all of the Mn–Mn pairs at 4.08 Å and half at 7.17 Å", "energy_meV_per_magnetic_atom": -31}, {"order": "parallel spins", "energy_meV_per_magnetic_atom": 0}, {"order": "spins opposed in none of the Mn–Mn pairs at 4.08 Å and all at 7.17 Å", "energy_meV_per_magnetic_atom": 3.8}]}, "structure": {"cell": {"a": 4.103, "c": 12.96}, "sites": [["Ba", "2a", 0, 0, 0], ["Mn", "2c", 0, 0.5, 0.25], ["Rh", "2d", 0, 0.5, 0.75], ["As", "4e", 0, 0, 0.3577]], "relaxed_in": "r²SCAN", "starting_structure": "a calculated one from the Open Quantum Materials Database"}, "ground_state": {"method": "r²SCAN", "program": "dft", "energy_above_hull_meV_per_atom": 79}, "notes_on_the_results": {"notes": ["By their coarse meshes of k-points, the list's energies can be several meV off.", "Spins are opposed in half of the Mn–Mn pairs at 4.10 Å and in all at 5.80 Å. The spins form alternating (101) layers, 3.9 Å apart.", "This is the lowest state found from four collinear starts. The list's distances and energies, per Mn, are from rougher runs with fewer k-points, on the structure relaxed from parallel spins. With the two compared states relaxed and with the full k-points, this state lies 85 meV per Mn below parallel spins.", "In its magnetic order, a distortion strains the crystal by up to 0.4% and shifts atoms by up to 0.02 Å, which is averaged out in the structure that is given."]}}